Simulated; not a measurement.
{"formula": "La5Pt4Au", "space_group": "Immm", "property": "relaxed structure and formation energy", "method": {"name": "r²SCAN", "program": "our DFT code", "known_error": "On alloys and other crystals with few anions or none in our tests, it missed measured formation enthalpies by 0.05 eV per atom and volumes by 1.5% on average. Its competing phases and elements may have used any of our builds. Put on one zero, their energies agreed within 0.13 meV per atom in nine of ten, but about one magnetic run in fifty ended in another state."}, "notes": ["A learned potential took the relaxation's first steps, and DFT finished it. No distortion of lower symmetry was looked for, except any that an order of spins or orbitals brings, so the crystal may be unstable against one.", "The values with spin–orbit coupling rest on a further run, with no atom moved. All the others leave it out. In our tests on six compounds, our DFT code and VASP differed by 0.01 eV per atom on average in the coupling's effect on the formation energy.", "The hull is built from a list of measured and predicted phases of these elements, in the same method. Most of those were relaxed by a learned potential and then loosely by DFT, which in a few left the potential's cell as it was.", "In our tests the cohesive energies of 22 transition metals missed by 0.4 eV per atom on average, and a compound carries its elements' errors in proportion.", "The states at the Fermi level are averaged over about 0.1 eV.", "A label such as La1 counts that element's sites, in the structure's order.", "The formation energy is relative to double hcp La, fcc Pt and fcc Au.", "Our list of phases has no other structure of this formula, so none was compared."], "structure": {"cell": {"a": 4.261, "b": 6.05, "c": 21.445}, "sites": [["La", "2a", 0, 0, 0], ["La", "4i", 0, 0, 0.1975], ["La", "4i", 0, 0, 0.3919], ["Pt", "4j", 0.5, 0, 0.0985], ["Pt", "4j", 0.5, 0, 0.2971], ["Au", "2d", 0.5, 0, 0.5]], "relaxed_in": "r²SCAN", "before_relaxation": {"source": "a calculated one from the Alexandria database", "space_group": "Immm", "cell": {"a": 4.265, "b": 6.06, "c": 21.527}, "sites": [["La", "2a", 0, 0, 0], ["La", "4i", 0, 0, 0.1976], ["La", "4i", 0, 0, 0.3918], ["Pt", "4j", 0.5, 0, 0.0984], ["Pt", "4j", 0.5, 0, 0.2971], ["Au", "2d", 0.5, 0, 0.5]]}}, "values": {"formation_energy_eV_per_atom": -1.168, "energy_above_hull_meV_per_atom": 31, "cohesive_energy_eV_per_atom": 5.75, "band_gap_eV": 0.0, "states_at_fermi_level_per_eV_per_atom": 0.49, "unenhanced_sommerfeld_coefficient_mJ_per_K2_per_mol_of_atoms": 1.15, "density_g_per_cm3": 10.04, "volume_Å3_per_atom": 27.64, "magnetic_order": "none", "formation_energy_with_spin_orbit_eV_per_atom": -1.125, "band_gap_with_spin_orbit_eV": 0.0, "states_at_fermi_level_with_spin_orbit_per_eV_per_atom": 0.5, "dimensions_of_bonding": 3, "is_polar": false, "nearest_neighbours_Å": {"La–Pt": 2.95, "La–Au": 3.03}, "neighbours": {"La1": "4 Pt at 3.00 Å and 2 Au at 3.03 Å", "La2": "6 Pt (2 at 3.01, 2 at 3.02 and 2 at 3.03 Å) [octahedron]", "La3": "4 Pt (2 at 2.95 and 2 at 3.03 Å) and 2 Au at 3.15 Å", "Pt1": "6 La (2 at 3.00, 2 at 3.01 and 2 at 3.03 Å) [octahedron]", "Pt2": "6 La (2 at 2.95, 2 at 3.02 and 2 at 3.03 Å) [octahedron]", "Au": "6 La (2 at 3.03 and 4 at 3.15 Å) [octahedron, angles 85 to 95°]"}, "lowest_mixture_of_other_formulas": [{"formula": "LaPt", "space_group": "Cmcm", "share_of_atoms": 0.6, "formation_energy_eV_per_atom": -1.273, "structure_is_from": "the Materials Project"}, {"formula": "La2PtAu", "space_group": "Pmma", "share_of_atoms": 0.4, "formation_energy_eV_per_atom": -1.089, "structure_is_from": "our own calculations"}], "energy_above_that_mixture_meV_per_atom": 31}, "notes_on_the_results": {"notes": ["No lower state came from starting with parallel or opposed spins."]}, "run_times": {"relaxation_and_ground_state": ["The learned potential PET-MAD, first guess at the structure, which DFT may not use (10 atoms): 12 s on 4 vCPUs (AMD EPYC).", "Our DFT code, r²SCAN single point, 10 runs (10 atoms): from 14 s (120 k-points, light settings) to 37 s (120 k-points, spin-polarised, light settings) on 4 vCPUs (AMD EPYC), summing to 4.2 min.", "Our DFT code, r²SCAN single point (20 atoms, 60 k-points, spin-polarised, light settings): 23 s on 16 vCPUs (AMD EPYC).", "Our DFT code, r²SCAN relaxation, 2 runs (10 atoms): 11 s (200 k-points, 4 steps) and 17 s (336 k-points, 3 steps) on 16 vCPUs (AMD EPYC).", "Our DFT code, r²SCAN single point with band energies (10 atoms, 160 k-points, bands at 142 k-points): 16 s on 16 vCPUs (AMD EPYC).", "Our DFT code, r²SCAN single point with density of states (10 atoms, 100 k-points, 800-point k-mesh for the density of states): 14 s on 16 vCPUs (AMD EPYC).", "Our DFT code, r²SCAN+SOC single point with density of states (10 atoms, 100 k-points, 800-point k-mesh for the density of states): 56 s on 16 vCPUs (AMD EPYC).", "Together these used 54 vCPU-minutes."]}}